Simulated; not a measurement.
{"series": "on several surfaces: first TiCl₄ binds at X–H and loses Cl as HCl; then the grafted group loses Cl as HCl to another X–H; and in this step the grafted group loses Cl as HCl to another X–H", "what_changes": "the surface", "about": "These values are gathered from the members' own records, and the series may have further members that aren't given here. A pair of members is compared in the methods that have both. The methods disagree on it if two put it in opposite orders, each by more than any stated margin, and it's otherwise too close to tell if one is within that margin. Signs are counted likewise. A percentage is null where the mean size is within the margin. Agreement between methods doesn't show that they're right.", "quantities": [{"quantity": "the largest rise on the whole way from the reactants to the products, any desorption included, in eV", "methods_and_checks": ["Plane-wave PAW DFT on slabs in the DFT code, with no zero-point terms. A learned potential proposed the structures, r²SCAN+rVV10 converged them, and any other method is a single point on those. This sort of step missed our check against measurements. Against 4 measured apparent activation energies, of silanes with silica's OH and of water with Al–CH₃, with zero-point terms added, r²SCAN+rVV10 was off by 0.27 eV on average (31% of their mean size), and too low in 2. On the same structures the error was 0.26 eV (30%) in HSE06-D3(BJ), 0.28 eV (33%) in rev-vdW-DF2, 0.48 eV (56%) in RPBE. Of 5 differences over 0.3 eV between those cases, r²SCAN+rVV10 had the right sign in 3, and was off by 0.45 eV (55%) on average. One reference was measured in supercritical CO₂, and one is our slope through two measured rates. No barrier of a metal precursor, or on a nitride, was checked. As a rough test of energies, one molecule's ligand exchanges in r²SCAN+rVV10 released this share of a whole cycle's measured heat, which includes the film's condensation: 72% for Al₂O₃. RPBE has no dispersion term, so can put a state that dispersion binds, as it does a large adsorbed molecule, far too high. The methods' agreement is therefore also counted without it."], "members": [{"member": "hydroxylated anatase TiO₂(001), with 4.7 terminal OH per nm²", "note": "Its own record lists a doubt. Its step draws two distant sites together, and its energies may be far lower at a closer pair.", "r²SCAN+rVV10": 1.04, "HSE06-D3(BJ)": 1.22, "rev-vdW-DF2": 1.04, "RPBE": 1.28, "ωB97M-V": 1.24}, {"member": "hydroxylated α-Al₂O₃(0001), with 15.3 bridging OH per nm²", "note": "Its own record lists a doubt. Its path starts with a bond already parted, so its barrier may be only a later part's.", "r²SCAN+rVV10": 1.11, "HSE06-D3(BJ)": 1.09, "rev-vdW-DF2": 0.98, "RPBE": 0.46, "ωB97M-V": 1.05}], "agreement": {"margin": 0.03, "all methods but RPBE": {"on_each_member's_sign": {"agree": 2, "disagree": 0}, "on_each_pair's_order": {"agree": 0, "disagree": 1}}, "all methods": {"on_each_member's_sign": {"agree": 2, "disagree": 0}, "on_each_pair's_order": {"agree": 0, "disagree": 1}}, "HSE06-D3(BJ) against r²SCAN+rVV10": {"on_each_member's_sign": {"agree": 2, "disagree": 0}, "on_each_pair's_order": {"agree": 0, "disagree": 1}, "mean_difference": 0.08, "mean_absolute_difference_as_percent_of_the_mean_size": 9.3, "mean_absolute_difference_in_changes_between_members_as_percent_of_their_mean_size": 285.7}, "rev-vdW-DF2 against r²SCAN+rVV10": {"on_each_member's_sign": {"agree": 2, "disagree": 0}, "on_each_pair's_order": {"agree": 0, "disagree": 1}, "mean_difference": -0.065, "mean_absolute_difference_as_percent_of_the_mean_size": 6.0, "mean_absolute_difference_in_changes_between_members_as_percent_of_their_mean_size": 185.7}, "ωB97M-V against r²SCAN+rVV10": {"on_each_member's_sign": {"agree": 2, "disagree": 0}, "on_each_pair's_order": {"agree": 0, "disagree": 1}, "mean_difference": 0.07, "mean_absolute_difference_as_percent_of_the_mean_size": 12.1, "mean_absolute_difference_in_changes_between_members_as_percent_of_their_mean_size": 371.4}, "RPBE against r²SCAN+rVV10": {"on_each_member's_sign": {"agree": 2, "disagree": 0}, "on_each_pair's_order": {"agree": 0, "disagree": 1}, "mean_difference": -0.205, "mean_absolute_difference_as_percent_of_the_mean_size": 41.4, "mean_absolute_difference_in_changes_between_members_as_percent_of_their_mean_size": 1271.4}}}, {"quantity": "the reaction energy, in eV", "methods_and_checks": ["Plane-wave PAW DFT on slabs in the DFT code, with no zero-point terms. A learned potential proposed the structures, r²SCAN+rVV10 converged them, and any other method is a single point on those. This sort of step missed our check against measurements. Against 4 measured apparent activation energies, of silanes with silica's OH and of water with Al–CH₃, with zero-point terms added, r²SCAN+rVV10 was off by 0.27 eV on average (31% of their mean size), and too low in 2. On the same structures the error was 0.26 eV (30%) in HSE06-D3(BJ), 0.28 eV (33%) in rev-vdW-DF2, 0.48 eV (56%) in RPBE. Of 5 differences over 0.3 eV between those cases, r²SCAN+rVV10 had the right sign in 3, and was off by 0.45 eV (55%) on average. One reference was measured in supercritical CO₂, and one is our slope through two measured rates. No barrier of a metal precursor, or on a nitride, was checked. As a rough test of energies, one molecule's ligand exchanges in r²SCAN+rVV10 released this share of a whole cycle's measured heat, which includes the film's condensation: 72% for Al₂O₃. RPBE has no dispersion term, so can put a state that dispersion binds, as it does a large adsorbed molecule, far too high. The methods' agreement is therefore also counted without it."], "members": [{"member": "hydroxylated anatase TiO₂(001), with 4.7 terminal OH per nm²", "note": "Its own record lists a doubt. Its step draws two distant sites together, and its energies may be far lower at a closer pair.", "r²SCAN+rVV10": 1.06, "HSE06-D3(BJ)": 1.22, "rev-vdW-DF2": 1.01, "RPBE": 0.92, "ωB97M-V": 1.06}, {"member": "hydroxylated α-Al₂O₃(0001), with 15.3 bridging OH per nm²", "note": "Its own record lists a doubt. Its path starts with a bond already parted, so its barrier may be only a later part's.", "r²SCAN+rVV10": 1.11, "HSE06-D3(BJ)": 1.09, "rev-vdW-DF2": 0.98, "RPBE": 0.46, "ωB97M-V": 1.05}], "agreement": {"margin": 0.03, "all methods but RPBE": {"on_each_member's_sign": {"agree": 2, "disagree": 0}, "on_each_pair's_order": {"agree": 0, "disagree": 1}}, "all methods": {"on_each_member's_sign": {"agree": 2, "disagree": 0}, "on_each_pair's_order": {"agree": 0, "disagree": 1}}, "HSE06-D3(BJ) against r²SCAN+rVV10": {"on_each_member's_sign": {"agree": 2, "disagree": 0}, "on_each_pair's_order": {"agree": 0, "disagree": 1}, "mean_difference": 0.07, "mean_absolute_difference_as_percent_of_the_mean_size": 8.3, "mean_absolute_difference_in_changes_between_members_as_percent_of_their_mean_size": 360.0}, "rev-vdW-DF2 against r²SCAN+rVV10": {"on_each_member's_sign": {"agree": 2, "disagree": 0}, "on_each_pair's_order": {"agree": 0, "disagree": 0, "too_close_to_tell": 1}, "mean_difference": -0.09, "mean_absolute_difference_as_percent_of_the_mean_size": 8.3, "mean_absolute_difference_in_changes_between_members_as_percent_of_their_mean_size": 160.0}, "ωB97M-V against r²SCAN+rVV10": {"on_each_member's_sign": {"agree": 2, "disagree": 0}, "on_each_pair's_order": {"agree": 0, "disagree": 0, "too_close_to_tell": 1}, "mean_difference": -0.03, "mean_absolute_difference_as_percent_of_the_mean_size": 2.8, "mean_absolute_difference_in_changes_between_members_as_percent_of_their_mean_size": 120.0}, "RPBE against r²SCAN+rVV10": {"on_each_member's_sign": {"agree": 2, "disagree": 0}, "on_each_pair's_order": {"agree": 0, "disagree": 1}, "mean_difference": -0.395, "mean_absolute_difference_as_percent_of_the_mean_size": 36.4, "mean_absolute_difference_in_changes_between_members_as_percent_of_their_mean_size": 1020.0}}}]}